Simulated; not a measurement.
{"formula": "VS2", "space_group": "P6_3/mmc", "property": "band gap", "method": {"name": "HSE06, without phonons or spin–orbit coupling", "program": "dft", "known_error": "In our tests on 44 magnetic insulators of 3d metals, HSE06 missed the measured gap, mostly an edge of absorption, by 0.7 eV on average, and was usually too wide."}, "notes": ["HSE06 can open a false gap in a magnetic chalcogenide, pnictide or intermetallic compound of V, Cr, Fe, Co or Ni that is really a metal, or make a real gap far too wide: in one of our tests three times the measured one.", "The remaining notes are on the crystal's structure and ground state.", "r²SCAN+rVV10 can choose the wrong magnetic order, or give one to a crystal that really has none."], "caution": "The crystal's structure or ground state is in some doubt; see the notes after the results.", "values": {"band_gap_eV": 0.64, "gap_type": "indirect", "valence_top_at": "A", "conduction_bottom_at": "K", "least_direct_gap_eV": 0.88, "least_direct_gap_at": "H"}, "structure": {"cell": {"a": 3.177, "c": 12.077}, "sites": [["V", "2b", 0, 0, 0.25], ["S", "4f", "1/3", "2/3", 0.1275]], "relaxed_in": "r²SCAN+rVV10", "starting_structure": "a guess, made by putting other elements into a known structure and scaling its cell"}, "ground_state": {"method": "r²SCAN+rVV10", "program": "dft", "energy_above_hull_meV_per_atom": 14, "band_gap_eV": 0.09, "magnetic_order": "antiferromagnetic"}, "notes_on_the_results": {"notes": ["The remaining notes are on the crystal's structure and ground state.", "Calculated moments can open a gap as narrow as this crystal's in one that is really a metal, as r²SCAN's do in TaSe₂, though a real gap may also be wider."]}, "run_times": {"this_property": ["HSE06 single point with band energies, 3 runs (6 atoms, 98 k-points, spin-polarised): from 21 s to 31 s (both of those: bands at 5 k-points) on 16 vCPUs, summing to 73 s.", "PBEsol+U single point, 4 runs (6 atoms, 50 k-points, spin-polarised): 7 to 16 s each on 4 vCPUs (Intel Xeon), summing to 47 s.", "PBEsol+U search for the lowest filling of the orbitals (6 atoms, 50 k-points, spin-polarised, light settings): 13 s on 4 vCPUs (Intel Xeon).", "Together these used 23 vCPU-minutes."]}}